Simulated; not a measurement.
{"formula": "MgCdSe2", "space_group": "P3m1", "property": "point defect", "of": {"defect": "Al on Mg's site"}, "method": {"name": "HSE06 supercell at one k-point, with the atoms held where r²SCAN+rVV10 left them after a search in PBEsol, and corrected for its size", "program": "VASP 6.6.1, with our DFT code for the band gap and the permittivities, and pydefect 0.10.1 for the correction"}, "notes": ["Charges from +1 to −1 were calculated, in a supercell of 48 atoms whose images lie 11.0 Å apart. There, at one mean-value k-point, away from Γ, VASP relaxed ten defect structures with PBEsol, and then, with r²SCAN+rVV10, the best at each charge that the defect held. A relaxation stops, often at its first step in the second functional, once it is predicted to gain under 4 meV more in the first or 8 meV in the second, and that gain is counted. One that runs out of steps may have up to 50 meV left. The size correction (after Kumagai and Oba) uses a static permittivity of 7.8 to 8.2 by axis.", "Only the nearest neighbours are listed, so longer bonds may be left out.", "A shallow level's depth isn't the hybrid's own, since the model takes its mass and permittivity from the study in r²SCAN.", "The remaining notes are on the crystal's structure and ground state.", "The gap in r²SCAN+rVV10 is typically 20 to 30% too narrow, by our tests."], "caution": "Some of these results are doubtful; see the notes after them.", "values": {"host_band_gap_eV": 2.36, "stable_charges": [1, 0], "transition_levels": [{"charges": "+1/0", "above_valence_band_eV": 2.33, "below_conduction_band_eV": 0.04, "kind": "shallow donor"}]}, "structure": {"cell": {"a": 4.262, "c": 6.922}, "sites": [["Mg", "1a", 0, 0, 0], ["Cd", "1b", "1/3", "2/3", 0.4932], ["Se", "1a", 0, 0, 0.6285], ["Se", "1b", "1/3", "2/3", 0.1111]], "relaxed_in": "r²SCAN+rVV10", "starting_structure": "a calculated one from the Open Quantum Materials Database"}, "ground_state": {"method": "r²SCAN+rVV10", "program": "our DFT code", "energy_above_hull_meV_per_atom": 13, "magnetic_order": "none"}, "notes_on_the_results": {"notes": ["VASP then ran HSE06 on two of the defect's structures and on the perfect cell, with the atoms held. Those are the states that were stable in r²SCAN or might become so, and the hybrid hasn't tested any other charge. The valence-band top is the perfect cell's highest level, moved by r²SCAN's step from its k-point to the true top, and the gap of 2.4 eV is HSE06's by our DFT code.", "As the Fermi level rises through the gap, the defect's charge goes from +1 to 0. (+1/0) is shallow: no deeper state of its electron was found, and a hydrogen-like model with a calculated band mass of 0.17 free-electron masses binds it by roughly 0.036 eV. No negative state was found to be stable in the gap.", "Counting from the valence-band top, the study from r²SCAN+rVV10's energies, in the same gap, has (+1/0) shallow, about 0.036 eV from the conduction-band bottom by a hydrogen-like model.", "At a charge of +1, it has 4 Se at 2.43 Å, where Mg had 4 Se at 2.58 Å.", "In HSE06 some of the charge is in a band at a charge of 0, so that state is left out.", "At a charge of −1 the extra electrons spread widely from each of the search's usual starting structures that settled in PBEsol, whose conduction band lies too low. So three distorted starting structures were relaxed again at a k-point where that band lies 0.73 eV higher. The lowest structure that kept those electrons localised was relaxed in r²SCAN+rVV10 at the usual k-point, and kept them there too.", "These further numbers aren't settled. A state at a charge of 0 isn't counted, since some of the charge is in a band. If it is counted, then by HSE06's own states, at +1 and 0, (+1/0) lies 0.58 eV inside the conduction band. The energy of so spread an electron depends on the cell. At its one k-point, the perfect crystal's lowest empty level lies 0.98 eV above the conduction-band bottom, and the electron gains up to 0.10 eV by exchange with itself."], "on_the_method": {"known_error": "Twenty donors' levels were 0.13 eV from measured ones on average, but the eight deeper than 0.1 eV were 0.3 off and the worst 1.2."}}, "run_times": {"this_property": ["Our DFT code, r²SCAN single point, 2 runs (4 atoms): 7 s (108 k-points) and 9 s (450 k-points) on 4 vCPUs (AMD EPYC).", "Our DFT code, r²SCAN single point with band energies, 2 runs (4 atoms, 108 k-points): 6 s (bands at 3 k-points) and 8 s (bands at 69 k-points) on 4 vCPUs (AMD EPYC).", "Our DFT code, HSE06 single point (4 atoms, 108 k-points): 12 s on 16 vCPUs (Intel Xeon).", "Our DFT code, r²SCAN single point with band energies (4 atoms, 240 k-points, bands at 4 k-points): 10 s on 4 vCPUs (Intel Xeon).", "Our DFT code, r²SCAN DFPT Γ-point phonons, permittivity and Born charges with their ground state (4 atoms, 196 k-points, further k-points of its own for the field's response): 58 s on 4 vCPUs (Intel Xeon).", "pydefect, finite-size charge corrections, 12 runs: 1 to 3 s each on 4 vCPUs (AMD EPYC), summing to 26 s.", "Its runs, timed or not, include those on the perfect crystal, and the semilocal search for the defect's structures."]}}